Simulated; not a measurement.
{"formula": "BiMg2O2(PO4)", "space_group": "Cmcm", "property": "Bader charges", "method": {"name": "r²SCAN, with Bader's analysis of the density", "program": "our DFT code", "known_error": "In our tests on over 100 crystals, our DFT code's and VASP's mean charges of an element differed by 0.01 e in the median, and by about 0.3 e at most, in perchlorates, where our DFT code's match a calculation with all the electrons."}, "notes": ["Sites are numbered by element in the order of the structure's list, and are given only where an element's atoms differ by 0.05 e or more.", "A Bader charge is not an oxidation state: in a salt it's usually smaller, and in an alloy it also counts how the atoms share the space.", "Our own script averages the atoms' charges, and gives any maximum of the density on a bond between two like atoms of a non-metal or metalloid to those atoms.", "The values leave out spin–orbit coupling.", "The remaining notes are on the crystal's structure and ground state.", "With spin–orbit coupling a gap in r²SCAN is usually too narrow, so it needn't be nearer the real one than the gap without."], "values": {"mean_charges_e": {"Bi": 1.91, "Mg": 1.77, "P": 3.89, "O": -1.56}, "charges_of_unlike_sites_e": {"O1": -1.39, "O2": -1.65, "O3": -1.62}, "mean_basin_volumes_Å3": {"Bi": 20.2, "Mg": 4.9, "P": 2.7, "O": 15.0}}, "structure": {"cell": {"a": 7.802, "b": 11.938, "c": 5.285}, "sites": [["Bi", "4c", 0, 0.0969, 0.25], ["Mg", "8g", 0.1954, 0.4037, 0.25], ["P", "4c", 0, 0.698, 0.25], ["O", "8e", 0.1712, 0, 0], ["O", "8f", 0, 0.3764, 0.5079], ["O", "8g", 0.1622, 0.7691, 0.25]], "relaxed_in": "r²SCAN", "starting_structure": "a calculated one from the Materials Project"}, "ground_state": {"method": "r²SCAN", "program": "our DFT code", "energy_above_hull_meV_per_atom": 0, "magnetic_order": "none"}, "notes_on_the_results": {"notes": ["The remaining notes are on the crystal's structure and ground state.", "Without spin–orbit coupling, a wide gap in r²SCAN of an oxide of Bi is typically within about 10% of the measured edge of absorption."]}, "run_times": {"this_property": ["Our DFT code, r²SCAN single point with Bader charges (20 atoms, 192 k-points): 21 s on 4 vCPUs (AMD EPYC)."]}}